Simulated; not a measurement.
{"formula": "MgCoIn2", "space_group": "Imm2", "property": "magnetic ordering temperature, exchange couplings and magnons", "method": {"name": "r²SCAN linear response, with a classical Monte Carlo", "program": "The DFT code and UppASD 6.0.2"}, "notes": ["The spins are turned slightly, with all the electrons free to relax, and the energy is mapped on E = −Σ J e·e over pairs of unit vectors, so a positive J favours parallel spins.", "The model leaves out anisotropy, which can hold a collinear order against a small gain.", "The Curie–Weiss temperature is much rougher than an ordering temperature, and can have the wrong sign where couplings compete.", "A coupling's neighbours are the number of such pairs that an atom of its first site has, on average.", "The remaining notes are on the crystal's structure and ground state.", "r²SCAN puts the magnetic metals Cr, Fe and Co too low in energy beside many of their compounds, so one that has been made can seem unstable, most of all where that element is among its competing phases.", "r²SCAN can give a metal moments that are too large, or that the real one lacks, and can choose the wrong order."], "caution": "Some of these results are doubtful; see the notes after them.", "structure": {"cell": {"a": 2.898, "b": 4.323, "c": 13.061}, "sites": [["Mg", "2a", 0, 0, 0], ["Co", "2b", 0, 0.5, 0.3194], ["In", "2a", 0, 0, 0.6382], ["In", "2b", 0, 0.5, 0.8243]], "relaxed_in": "r²SCAN", "starting_structure": "a calculated one from the Alexandria database"}, "values": {"neel_temperature_K": null, "mean_field_temperature_K": null, "curie_weiss_temperature_K": 338, "model_keeps_the_order": false, "magnon_bandwidth_meV": null, "mean_spins_with_what_they_induce_μB": {"Co": 0.96}, "chief_couplings": [{"pair": "Co–Co", "distance_Å": 2.9, "neighbours": 2, "spins": "parallel", "J_meV": 36.2}, {"pair": "Co–Co", "distance_Å": 4.32, "neighbours": 2, "spins": "opposed", "J_meV": -16.7}, {"pair": "Co–Co", "distance_Å": 5.2, "neighbours": 4, "spins": "opposed", "J_meV": 8.3}, {"pair": "Co–Co", "distance_Å": 5.8, "neighbours": 2, "spins": "parallel", "J_meV": 5.0}, {"pair": "Co–Co", "distance_Å": 7.03, "neighbours": 4, "spins": "parallel", "J_meV": -1.1}, {"pair": "Co–Co", "distance_Å": 7.03, "neighbours": 4, "spins": "opposed", "J_meV": -0.7}, {"pair": "Co–Co", "distance_Å": 8.14, "neighbours": 8, "spins": "half opposed", "J_meV": 1.7}, {"pair": "Co–Co", "distance_Å": 8.65, "neighbours": 2, "spins": "parallel", "J_meV": 4.9}]}, "ground_state": {"method": "r²SCAN", "program": "dft", "energy_above_hull_meV_per_atom": 130, "magnetic_order": "antiferromagnetic"}, "notes_on_the_results": {"notes": ["In this calculation it is a metal.", "All of one atom's couplings add up to: Co +89.4 meV. In such a sum each counts as positive where it favours this order. The model fades them out between 12 and 24 Å, and each sum is of the faded ones, though the chief couplings are given whole. Pairs that the crystal's symmetry relates have different couplings in this order, which no Heisenberg model on a rigid lattice would give. The couplings are therefore averaged, and then add up to: Co +93.1 meV. In the model, parallel spins lie 2.9 meV per spin above this order, with the structure held.", "Cooled in UppASD, the model ends in a spiral or canted state, 0.36 meV per spin below this order. That gain is 0.8% of the cooled state's energy. In that state the Co–Co pairs at 8.14 Å that are opposed in this order have a mean cosine of +0.20, and the Co–Co pairs at 9.12 Å that are parallel in this order have a mean cosine of +0.50. That is for the averaged couplings. With those that were calculated, a small turn lowers this order's energy.", "In a classical Monte Carlo (UppASD) the cooled state orders at 117 K, against 363 K in mean field. Since that state isn't the collinear order that was calculated, neither of its temperatures is given as a value. Couplings from small turns may not hold so far from the calculated order, so they suggest only that turning some spins would lower it. In one direction its order has next to no stiffness, since its layers or chains are hardly coupled or since couplings cancel, and a lone layer or chain of such spins never quite orders. So the Monte Carlo's figure is only an estimate: the temperature at which the order spreads across the finite sample that was simulated, or across one of its layers. Whether and where the real crystal orders would depend on its anisotropy and on quantum fluctuations, which are left out.", "The response is on a k-mesh of 648 points, with a smearing of 0.1 eV.", "A metal's distant couplings converge slowly. In our test on 142 metals of up to 16 atoms, by the force theorem, a k-mesh 1.5 times as fine, with the couplings faded out by 36 Å, changed the mean-field temperature by a median 1%. It changed those stiffnesses and magnon speeds that we would give as values by a median 3%, and one in ten by over 14%, and it reversed the order's stability against small turns in 9 of the metals."]}, "run_times": {"this_property": ["r²SCAN single point (8 atoms, 120 k-points, spin-polarised, light settings): 24 s on 4 vCPUs (Intel Xeon).", "r²SCAN single point with exchange couplings (8 atoms, 648 k-points, spin-polarised): 7.5 min on 16 vCPUs (Intel Xeon).", "UppASD, classical Heisenberg Monte Carlo temperature scan with the model's ground state (2 spins and 704 couplings per cell, supercells of some thousands of spins): 7.2 min on 2 vCPUs (AMD EPYC).", "Together these used 2.3 vCPU-hours."]}}